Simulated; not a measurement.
{"material": "amorphous SiO₂/largely crystalline HfO₂ with an oxide layer of 75% Nb and 25% Te", "family": "dipole layers between amorphous silica and largely crystalline hafnia", "design": {"dopant": "Te", "codopant": "Nb", "share": 75}, "added_cations_1e14_per_cm2": {"Nb": 5.44, "Te": 1.81}, "method": "Learned potentials made this structure. NEP89 quenched the two films, and PET-MAD relaxed them, and then, with every mass set to 25 u, melted the middle of the stack at 5000 K, held it at 3200 K for 4.5 ps, cooled it to 1400 K in 9 ps and then to 100 K, and relaxed it. r²SCAN at 500 eV (PAW, Γ point, dipole correction) then relaxed it for up to 12 steps, towards 0.12 eV/Å. Atoms tagged 0 stayed where the potentials put them, and those tagged 2 moved as one body. The undoped stacks' and crystalline oxides' values were calculated beforehand in the DFT code, with the same PAW files. A threshold shift is the vacuum step of a blank, which is the same stack with a layer of HfO₂, less this stack's.", "check_against_measurements": "This method missed its check: for six elements, differences between mean shifts were 0.32 V off, where 0.25 was allowed and predicting no change gives 0.44. That supports a large change's direction, and not its size. The other quantities are unchecked. No measured shift was compared for Nb. No measured shift was compared for Te.", "limits": "There is no silicon channel, gate metal or fixed charge, and the layer was put at the interface by hand. The potentials have no explicit long-range electrostatics. PET-MAD's energies favour large dipoles more than r²SCAN's do, so it probably exaggerates differences between layers. The slab's free faces can set its gap. The melt's height is fixed by an assumed volume for each oxide, which the added thickness mostly repeats.", "note": "This is one small glass. Its step scatters from glass to glass by 0.6 to 1.2 V, depending on the layer, so only the mean of many is a prediction. A state's shares are as the DFT code divides it among the atoms, and another division would give other shares.", "zero_of_the_shifts": "The blank only adds HfO₂ to HfO₂, which should shift nothing, yet its vacuum step lies 0.26 ± 0.05 V from that of the stack with no layer, for an unknown cause. So the zero of these shifts is unsure by about that much, and those from the blank were mostly more negative than the measured ones.", "threshold_shift_of_all_cells_V": {"mean": -0.487, "standard_error": 0.064, "cells": 126, "mean_from_the_stack_with_no_layer": -0.21}, "r2SCAN": {"vacuum_step_hafnia_less_silica_eV": -0.682, "slab_gap_eV": 3.07, "highest_filled_state_shares": {"O": 0.96, "Si": 0.0, "Hf": 0.03, "Nb": 0.01, "Te": 0.0}, "lowest_empty_state_shares": {"O": 0.32, "Si": 0.02, "Hf": 0.02, "Nb": 0.63, "Te": 0.01}, "threshold_shift_V": -1.213, "largest_force_left_eV_per_angstrom": 0.069, "dopants": {"Nb": {"effective_coordination_number": 4.54, "oxygen_bond_angstrom": 1.916, "share_of_its_oxygens_on_Si": 0.36, "share_of_its_oxygens_on_Hf": 0.5}, "Te": {"effective_coordination_number": 3.28, "oxygen_bond_angstrom": 1.927, "share_of_its_oxygens_on_Si": 0.29, "share_of_its_oxygens_on_Hf": 0.43}}, "Si_O_Si_bridges": 42, "oxygens_on_one_Si": 13, "O_O_bonds": 0}, "structure_from_the_learned_potentials": {"cell_angstrom": [10.5, 10.5, 30.0], "elements": "O O O O Si Si O Si Si Si Si O O Si O O O O Si O O O Si O O O Si Si O Si Si Si Si O O O O Si O O O Si O Si O O O O Si O O O O O O Si Si O Si O O O O O Si O O O O Si O O Hf O O O O O O O O O O O O O O Hf O Hf O Hf O O Hf O O O O O Hf Hf O Hf O O O O O Hf O Hf Hf Hf O Hf O Hf O Hf O O O O O O Hf Hf Hf O Hf O O O Hf Hf Hf O O O O Hf Hf O Nb Nb Nb O O Nb O Te O O O Nb O O O O O O O O O O Te Nb O O O", "tags": "111001101011111101001001001001000101011101111011100000110100111010100101112111121122211222112212121121212222222112221212121211122212112121121112111111111111111111111111111", "positions_angstrom": [[2.767, 2.705, 14.866], [10.042, 6.721, 15.82], [0.722, 0.763, 18.936], [1.158, 9.436, 7.36], [10.282, 9.322, 8.166], [6.39, 6.9, 14.804], [6.492, 8.512, 14.383], [3.871, 9.848, 6.674], [8.721, 5.441, 15.875], [7.702, 5.45, 6.625], [3.682, 0.26, 9.545], [4.526, 7.186, 11.054], [1.584, 5.505, 11.322], [2.981, 9.007, 14.449], [3.594, 4.47, 12.681], [7.83, 1.607, 14.759], [6.388, 6.367, 6.426], [0.546, 10.329, 12.11], [8.786, 3.986, 9.018], [4.925, 8.612, 6.504], [10.148, 4.905, 9.245], [4.45, 1.598, 8.995], [5.206, 7.167, 7.187], [8.665, 10.174, 13.261], [5.641, 7.363, 8.752], [8.546, 9.056, 5.586], [5.124, 4.512, 13.298], [4.771, 2.083, 7.482], [7.656, 3.997, 5.891], [1.112, 4.695, 9.942], [1.164, 9.407, 5.748], [3.706, 4.853, 8.082], [9.131, 0.048, 5.989], [4.766, 5.018, 9.355], [3.899, 6.18, 7.146], [0.65, 3.268, 10.673], [9.299, 10.493, 7.618], [10.189, 3.403, 12.014], [4.463, 9.892, 10.7], [5.47, 6.007, 13.764], [9.624, 7.906, 7.705], [1.234, 9.862, 10.745], [6.276, 3.974, 12.278], [9.99, 0.642, 13.019], [8.584, 4.097, 19.218], [0.422, 7.996, 5.34], [2.198, 0.562, 10.163], [6.872, 5.935, 10.778], [5.478, 6.354, 10.006], [3.931, 3.467, 7.25], [6.352, 2.299, 7.35], [4.395, 0.877, 6.439], [0.125, 0.099, 5.282], [2.744, 9.601, 5.489], [0.874, 3.746, 13.144], [7.503, 4.557, 11.413], [9.46, 7.758, 6.07], [2.218, 8.583, 10.979], [7.792, 2.586, 6.696], [8.871, 6.288, 5.849], [9.011, 4.576, 12.12], [7.88, 3.49, 10.238], [7.914, 6.37, 14.752], [8.246, 1.367, 5.707], [3.784, 8.576, 11.441], [8.867, 2.793, 7.907], [0.764, 9.353, 17.133], [2.251, 5.004, 8.781], [7.91, 5.144, 8.231], [2.026, 4.941, 12.811], [3.472, 9.816, 8.262], [0.045, 9.444, 9.739], [1.902, 2.482, 19.414], [6.164, 7.364, 18.992], [1.43, 9.446, 24.715], [8.819, 0.044, 18.835], [0.464, 6.006, 20.846], [5.556, 0.761, 14.949], [5.758, 5.891, 21.059], [6.673, 5.948, 24.718], [3.198, 9.343, 20.911], [5.176, 3.32, 14.424], [1.745, 7.696, 22.898], [9.488, 9.451, 24.665], [9.484, 5.955, 24.672], [8.35, 2.256, 21.0], [3.781, 7.024, 18.844], [5.525, 0.698, 24.286], [4.275, 4.206, 22.705], [8.117, 5.952, 23.196], [5.708, 9.24, 20.724], [4.681, 7.482, 20.641], [4.275, 0.699, 22.7], [7.0, 4.2, 22.902], [0.671, 2.795, 15.412], [6.999, 0.7, 22.902], [3.139, 5.9, 21.005], [4.231, 5.958, 24.663], [8.442, 5.932, 20.943], [4.895, 2.598, 16.996], [5.529, 4.2, 24.29], [4.706, 0.596, 20.606], [6.999, 7.7, 22.904], [4.609, 4.277, 20.615], [1.748, 0.698, 22.898], [9.527, 0.7, 22.712], [9.487, 2.45, 24.667], [6.674, 9.45, 24.718], [1.745, 4.202, 22.892], [2.863, 9.448, 23.182], [4.232, 9.451, 24.655], [9.786, 0.641, 20.632], [2.009, 9.639, 19.214], [0.282, 0.698, 24.293], [9.526, 4.202, 22.713], [5.524, 7.699, 24.29], [0.49, 9.559, 20.853], [0.283, 4.199, 24.293], [8.63, 7.742, 19.152], [0.28, 7.697, 24.296], [8.396, 9.49, 21.091], [1.429, 5.945, 24.716], [3.262, 0.916, 19.286], [1.43, 2.452, 24.709], [3.548, 8.034, 15.61], [3.044, 2.757, 21.068], [7.109, 2.595, 19.408], [2.865, 5.95, 23.185], [8.115, 9.45, 23.194], [4.232, 2.451, 24.654], [9.948, 4.234, 20.647], [6.673, 2.45, 24.714], [6.137, 4.419, 19.054], [0.4, 2.394, 20.828], [8.117, 2.45, 23.192], [9.974, 7.79, 20.634], [2.864, 2.451, 23.18], [8.528, 9.807, 16.068], [9.895, 4.296, 15.553], [9.527, 7.697, 22.712], [1.875, 5.844, 14.143], [1.94, 5.996, 19.281], [7.16, 9.269, 19.29], [4.274, 7.698, 22.702], [1.29, 6.994, 15.606], [7.533, 5.882, 19.167], [9.93, 0.048, 17.276], [1.954, 6.114, 17.11], [10.159, 1.775, 16.758], [7.408, 10.192, 14.677], [1.976, 2.876, 17.171], [4.004, 1.522, 14.0], [2.986, 0.094, 14.793], [6.089, 9.284, 17.43], [5.578, 2.528, 20.799], [6.681, 2.594, 15.903], [3.423, 4.144, 18.836], [0.233, 1.182, 14.32], [5.684, 6.742, 16.241], [7.45, 2.076, 17.456], [7.404, 4.236, 15.755], [8.249, 5.841, 17.427], [3.795, 8.807, 13.043], [6.341, 0.68, 19.39], [0.874, 4.259, 19.157], [9.489, 1.978, 12.222], [3.568, 3.904, 16.867], [4.71, 8.065, 17.361], [1.426, 8.538, 14.418], [1.082, 7.784, 19.229], [3.407, 9.304, 17.834]]}, "structure_after_r2SCAN": {"cell_angstrom": [10.5, 10.5, 30.0], "elements": "O O O O Si Si O Si Si Si Si O O Si O O O O Si O O O Si O O O Si Si O Si Si Si Si O O O O Si O O O Si O Si O O O O Si O O O O O O Si Si O Si O O O O O Si O O O O Si O O Hf O O O O O O O O O O O O O O Hf O Hf O Hf O O Hf O O O O O Hf Hf O Hf O O O O O Hf O Hf Hf Hf O Hf O Hf O Hf O O O O O O Hf Hf Hf O Hf O O O Hf Hf Hf O O O O Hf Hf O Nb Nb Nb O O Nb O Te O O O Nb O O O O O O O O O O Te Nb O O O", "tags": "111001101011111101001001001001000101011101111011100000110100111010100101112111121122211222112212121121212222222112221212121211122212112121121112111111111111111111111111111", "positions_angstrom": [[2.822, 2.602, 14.851], [10.092, 6.626, 15.776], [0.744, 0.639, 18.944], [1.158, 9.436, 7.36], [10.282, 9.322, 8.166], [6.448, 6.813, 14.796], [6.556, 8.42, 14.387], [3.871, 9.848, 6.674], [8.798, 5.344, 15.834], [7.702, 5.45, 6.625], [3.705, 0.248, 9.551], [4.575, 7.166, 11.065], [1.612, 5.456, 11.33], [3.047, 8.927, 14.482], [3.632, 4.394, 12.673], [7.922, 1.5, 14.782], [6.388, 6.367, 6.426], [0.626, 10.255, 12.12], [8.786, 3.986, 9.018], [4.925, 8.612, 6.504], [10.15, 4.89, 9.265], [4.45, 1.598, 8.995], [5.206, 7.167, 7.187], [8.768, 10.075, 13.277], [5.641, 7.363, 8.752], [8.546, 9.056, 5.586], [5.155, 4.441, 13.309], [4.771, 2.083, 7.482], [7.656, 3.997, 5.891], [1.123, 4.672, 9.948], [1.164, 9.407, 5.748], [3.706, 4.853, 8.082], [9.131, 0.048, 5.989], [4.779, 5.012, 9.34], [3.899, 6.18, 7.146], [0.676, 3.227, 10.644], [9.299, 10.493, 7.618], [10.235, 3.332, 12.006], [4.498, 9.873, 10.692], [5.506, 5.941, 13.758], [9.624, 7.906, 7.705], [1.277, 9.816, 10.735], [6.305, 3.915, 12.278], [10.067, 0.564, 13.023], [8.63, 3.965, 19.196], [0.422, 7.996, 5.34], [2.222, 0.537, 10.169], [6.89, 5.89, 10.776], [5.505, 6.337, 10.004], [3.931, 3.467, 7.25], [6.352, 2.299, 7.35], [4.395, 0.877, 6.439], [0.125, 0.099, 5.282], [2.744, 9.601, 5.489], [0.926, 3.672, 13.121], [7.524, 4.511, 11.419], [9.46, 7.758, 6.07], [2.268, 8.538, 10.937], [7.792, 2.586, 6.696], [8.871, 6.288, 5.849], [9.043, 4.494, 12.108], [7.875, 3.465, 10.219], [7.961, 6.254, 14.713], [8.246, 1.367, 5.707], [3.823, 8.554, 11.439], [8.867, 2.793, 7.907], [0.781, 9.225, 17.154], [2.251, 5.004, 8.781], [7.91, 5.144, 8.231], [2.068, 4.872, 12.811], [3.472, 9.816, 8.262], [0.07, 9.432, 9.734], [1.928, 2.346, 19.435], [6.207, 7.227, 19.043], [1.43, 9.304, 24.729], [8.84, -0.07, 18.852], [0.464, 5.861, 20.852], [5.636, 0.714, 14.948], [5.734, 5.769, 21.158], [6.673, 5.806, 24.732], [3.22, 9.206, 20.922], [5.22, 3.254, 14.436], [1.745, 7.554, 22.913], [9.488, 9.309, 24.68], [9.484, 5.814, 24.687], [8.373, 2.141, 20.998], [3.844, 6.81, 18.846], [5.525, 0.557, 24.301], [4.275, 4.064, 22.719], [8.117, 5.81, 23.21], [5.727, 9.114, 20.746], [4.697, 7.348, 20.666], [4.275, 0.557, 22.714], [7.001, 4.059, 22.916], [0.741, 2.694, 15.437], [7.0, 0.558, 22.916], [3.134, 5.764, 21.015], [4.231, 5.816, 24.678], [8.444, 5.789, 20.93], [4.96, 2.513, 17.013], [5.529, 4.058, 24.304], [4.726, 0.472, 20.621], [6.999, 7.558, 22.919], [4.641, 4.162, 20.653], [1.748, 0.557, 22.912], [9.527, 0.558, 22.726], [9.487, 2.308, 24.681], [6.674, 9.308, 24.732], [1.746, 4.06, 22.907], [2.863, 9.306, 23.196], [4.232, 9.309, 24.669], [9.806, 0.509, 20.654], [2.04, 9.51, 19.234], [0.282, 0.556, 24.307], [9.526, 4.06, 22.727], [5.525, 7.557, 24.305], [0.516, 9.436, 20.868], [0.283, 4.057, 24.308], [8.678, 7.611, 19.154], [0.28, 7.555, 24.311], [8.421, 9.348, 21.099], [1.429, 5.803, 24.73], [3.29, 0.776, 19.289], [1.43, 2.31, 24.724], [3.605, 7.922, 15.621], [3.067, 2.61, 21.076], [7.123, 2.481, 19.418], [2.866, 5.808, 23.199], [8.115, 9.308, 23.208], [4.232, 2.309, 24.668], [9.965, 4.08, 20.662], [6.674, 2.308, 24.728], [6.178, 4.332, 19.098], [0.43, 2.252, 20.852], [8.117, 2.308, 23.207], [10.005, 7.66, 20.659], [2.864, 2.309, 23.194], [8.566, 9.717, 16.095], [9.979, 4.207, 15.522], [9.528, 7.555, 22.726], [1.927, 5.772, 14.141], [1.955, 5.858, 19.297], [7.181, 9.146, 19.321], [4.274, 7.556, 22.716], [1.344, 6.915, 15.612], [7.62, 5.763, 19.131], [9.972, -0.056, 17.308], [1.968, 6.003, 17.115], [10.228, 1.664, 16.762], [7.494, 10.097, 14.672], [2.053, 2.768, 17.172], [4.064, 1.424, 14.027], [3.101, 0.006, 14.874], [6.127, 9.131, 17.462], [5.604, 2.405, 20.809], [6.747, 2.494, 15.9], [3.459, 4.003, 18.852], [0.326, 1.104, 14.313], [5.761, 6.627, 16.24], [7.494, 1.972, 17.463], [7.508, 4.113, 15.715], [8.314, 5.729, 17.389], [3.825, 8.782, 13.041], [6.356, 0.558, 19.398], [0.9, 4.114, 19.175], [9.558, 1.895, 12.217], [3.636, 3.809, 16.909], [4.764, 7.896, 17.396], [1.491, 8.473, 14.438], [1.125, 7.652, 19.265], [3.454, 9.121, 17.885]]}, "run_times": ["melt and quench of 2 cells with the learned potential PET-MAD, 64 runs (171 atoms): 3,088 to 7,959 s each on 4 vCPUs (AMD EPYC, Intel Xeon).", "r²SCAN relaxation, 128 runs (171 atoms): 127 to 1,144 s each on 16 vCPUs (AMD EPYC, Intel Xeon).", "HSE06 single point, 4 runs (171 atoms): 452 to 833 s each on 16 vCPUs (AMD EPYC, Intel Xeon)."]}